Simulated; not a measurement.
{"step": "SiHN(CH3)2* → N(CH3)2* + SiH*", "face": "Mo₅Si₃(110)", "about": "Part of a network of reactions for the thermal atomic layer deposition of Mo5Si3 on itself. The slab was cut from the crystal at rev-vdW-DF2's lattice (a = 9.661, c = 4.905 Å), and is 6.8 Å thick, with its lowest 39% of atoms held and Si outermost. In rev-vdW-DF2 it had the lowest surface energy of 18 endings of 3 low-index faces that aren't polar, each in its smallest cell, at chemical potentials midway between those of the film's equilibria with its two neighbouring solids. In rev-vdW-DF2's tests of this slab with Cl, CO and an adatom, a finer k-mesh than the energies' moved an energy of adsorption by up to 0.01 eV (0.7%), a wider cell (where the site was the same) by 0.010 eV (0.5%), and more held layers by 0.11 eV (5.8%), where the percentages are of those energies' mean size.", "method": "Plane-wave PAW DFT in our DFT code. rev-vdW-DF2 made the structures and vibrations, from starts that learned potentials proposed, and r²SCAN+rVV10, optB88-vdW and RPBE are single points on those structures. optB88-vdW is close kin to rev-vdW-DF2, so their agreement shows little, and RPBE has no dispersion, so it binds large fragments too weakly. A star marks what is adsorbed. Each fragment is alone in its cell on a clean face, where a film that grows is crowded and rough. Energies are electronic, with no zero-point energy unless they say so. The slab is Mo30Si24, with its lowest 21 atoms held, in a cell of 1.01 nm² by 25 Å, with a dipole correction. Its k-mesh is 2×2 shifted for structures and 3×3 for energies, which are extrapolated from a Gaussian smearing of 0.2 eV. Each energy had a search for lower electronic states. rev-vdW-DF2's also tested for a magnet, and the other methods have spin only where it found one. Wavenumbers are with the slab held still, so by the reduced mass the stretch of a bond to one of its atoms is too low, by up to about half where that atom is much the lighter. Reactants and products are each at their lowest found, and apart, from runs that aren't among those timed here. Atoms count as bonded within 1.22 times the sum of their covalent radii plus 0.1 Å, and hollows of different stacking aren't told apart.", "search": "The learned potential PET-MAD began 18 scans and 40 guesses with the bonds half made, and refined the lowest, which it also tried at 24 other places. Another learned potential climbed from 32 copies of the lowest tops. DFT tried 3 of the lowest paths, and a lower one may exist. Moves between sites and conformers are taken to be faster than the step. One calculator jumped between all these structures, which is the likely cause of any warning on its trajectory's energy.", "known_errors": ["Against 15 barriers of small molecules on Ru, Rh, Ir and NiAl, derived from measurements (three are those of functionals that match molecular beams, one of them RPBE), the mean absolute error was 0.41 eV (46% of the mean size) in rev-vdW-DF2, 0.50 (55%) in r²SCAN+rVV10, 0.35 (39%) in optB88-vdW and 0.16 (18%) in RPBE. On average rev-vdW-DF2 put the 7 from the gas 0.56 eV (77%) too low, the 5 splittings on the surface 0.29 eV (31%) too low and the 3 recombinations 0.28 eV (22%) too high. In rev-vdW-DF2, 29 differences between them of over 0.2 eV (0.87 on average) were 58% off, and 86% had the right sign. So rev-vdW-DF2 missed our pass mark (0.2 eV and 25%, with differences under 50% off and 85% right in sign). RPBE met it. Trends between faces are barely tested. No measured case had a halogen, a precursor or a large ligand, or was on Mo or a silicide.", "A random 162 steps were searched again on PET-MAD alone, about three times as hard and from another seed. In rev-vdW-DF2 its top was over 0.1 eV lower (about 14% of a typical barrier) in 24, and that much higher in 11. Only 10 of the lower ones were converged saddles that lead to the products, and those were at most 0.5 eV lower.", "As a test of the program alone, VASP made r²SCAN+rVV10 single points on the same structures for 1099 steps of smaller fragments without spin. Its barriers differed from our DFT code's by a mean 0.004 eV (0.6% of their mean size), and by at most 0.03."], "outcome": "The top is a saddle that was converged on DFT's forces, with a negative curvature along its mode. DFT relaxations from its two sides gave the structures before and after it. Those could stop at 0.05 eV/Å, so either may be a shelf and no true minimum.", "top_above_the_reactants_eV": {"rev-vdW-DF2": 0.98, "r²SCAN+rVV10": 1.09, "optB88-vdW": 1.0, "RPBE": 1.16, "range": "0.18 eV, 17% of their mean size (0.11 eV without RPBE)"}, "reaction_energy_eV": {"rev-vdW-DF2": -0.31, "r²SCAN+rVV10": -0.28, "optB88-vdW": -0.33, "RPBE": 0.06, "range": "0.39 eV, 159% of their mean size (0.05 eV without RPBE)", "signs": "differ, but only by RPBE's"}, "rates": {"about": "By transition-state theory, at kT/h over the highest in free energy of the top and the two sides, with no tunnelling, diffusion or count of equivalent paths. Where two fragments meet, a constant is per site, and is to be multiplied by both coverages. The adsorbate's atoms vibrate harmonically on a rigid slab, with imaginary modes and those under 50 cm⁻¹ raised to that, which understates the entropy of what is loosely bound.", "°C": [200, 300, 400], "forward": {"rev-vdW-DF2_zero_point_change_to_the_top_eV": -0.05, "rev-vdW-DF2_prefactor_over_the_top_at_300_°C_per_s": "9.7e+11", "log10_rate_constant_per_s": {"rev-vdW-DF2": [2.0, 3.8, 5.0], "r²SCAN+rVV10": [0.9, 2.8, 4.2], "optB88-vdW": [1.8, 3.6, 4.9], "RPBE": [0.1, 2.2, 3.7], "range": [1.9, 1.6, 1.3], "range_without_RPBE": [1.1, 1.0, 0.8]}}, "backward": {"rev-vdW-DF2_zero_point_change_to_the_top_eV": -0.02, "rev-vdW-DF2_prefactor_over_the_top_at_300_°C_per_s": "1.2e+13", "log10_rate_constant_per_s": {"rev-vdW-DF2": [-0.5, 1.9, 3.6], "r²SCAN+rVV10": [-1.3, 1.2, 3.0], "optB88-vdW": [-0.9, 1.6, 3.3], "RPBE": [1.5, 3.5, 5.0], "range": [2.8, 2.3, 2.0], "range_without_RPBE": [0.8, 0.7, 0.6]}}}, "in_rev-vdW-DF2": {"apart": {"SiHN(CH3)2*": "Si to 2 Mo and 1 Si; H to 1 Mo", "N(CH3)2*": "N to 2 Mo", "SiH*": "Si to 2 Mo and 1 Si"}, "along_the_path": {"before": {"eV_against_the_top_on_the_structures_mesh": -0.31, "parting_N5–Si10_Å": 1.92, "bonded": "N to 1 Si; Si to 2 Mo and 2 Si"}, "top": {"eV_against_the_top_on_the_structures_mesh": 0.0, "parting_N5–Si10_Å": 2.54, "bonded": "N to 1 Si; Si to 2 Mo and 1 Si"}, "after": {"eV_against_the_top_on_the_structures_mesh": -0.7, "parting_N5–Si10_Å": 3.95, "bonded": "N to 1 Si; Si to 2 Mo and 1 Si"}}, "at_the_top": {"bonds_to_the_slab_Å": {"N5–Si(s)": [1.86], "Si10–Si(s)": [2.39], "Si10–Mo(s)": [2.45, 2.63]}, "own_bonds_Å": {"C1–N5": 1.47, "N5–C6": 1.47, "Si10–H11": 1.5}, "bader_charge_e": -0.59, "bader_charges_e": {"C1": 0.31, "N5": -1.33, "C6": 0.3, "Si10": 0.68}, "work_function_eV": {"clean": 4.92, "with_it": 4.11}, "d_band_centre_of_the_bonded_atoms_when_clean_eV": -0.32, "largest_move_of_a_slab_atom_Å": 0.23, "wavenumbers_cm-1": "172i 72 101 132 199 199 210 263 303 306 350 414 519 639 893 1017 1057 1111 1114 1189 1375 1401 1413 1426 1432 1445 2076 2885 2893 2952 2956 2976 2992", "structure_Å": "C1 0.00 0.00 2.82; H2 0.62 -0.76 2.33; H3 -0.52 -0.47 3.67; H4 0.67 0.79 3.21; N5 -1.00 0.53 1.88; C6 -1.95 1.37 2.62; H7 -2.27 0.82 3.52; H8 -1.50 2.33 2.94; H9 -2.84 1.58 2.02; Si10 -2.24 -1.46 0.88; H11 -2.69 -1.57 2.31; Si(s) -0.44 1.00 0.17; Si(s) -3.64 -0.51 -0.81; Mo(s) -0.70 -1.32 -1.02; Mo(s) -2.67 -3.31 -0.94"}}, "run_times": ["a search for a fragment's poses with the learned potential PET-MAD (65 atoms): 438 s on 16 vCPUs (AMD EPYC).", "a search for a step's saddles with the learned potential PET-MAD (65 atoms): 541 s on 16 vCPUs (Intel Xeon).", "rev-vdW-DF2 search for a saddle and its ends in our DFT code, with the learned potential PET-MAD choosing the steps, 2 runs (65 atoms): 362 to 931 s each on 16 vCPUs (Intel Xeon).", "rev-vdW-DF2 relaxation of a slab in our DFT code (54 atoms): 20 s on 16 vCPUs (AMD EPYC).", "rev-vdW-DF2 single point on a slab in our DFT code, with a search for lower electronic states, 3 runs (54 to 65 atoms): 17 to 184 s each on 16 vCPUs (AMD EPYC, Intel Xeon).", "r²SCAN+rVV10 single point on a slab in our DFT code, with a search for lower electronic states, 2 runs (54 to 65 atoms): 51 to 168 s each on 16 vCPUs (AMD EPYC, Intel Xeon).", "optB88-vdW single point on a slab in our DFT code, with a search for lower electronic states, 2 runs (54 to 65 atoms): 27 to 41 s each on 16 vCPUs (AMD EPYC, Intel Xeon).", "RPBE single point on a slab in our DFT code, with a search for lower electronic states, 2 runs (54 to 65 atoms): 32 to 41 s each on 16 vCPUs (AMD EPYC, Intel Xeon).", "searches for saddles and their ends with a learned potential, and not DFT (65 atoms): 32 s on one shared H100.", "rev-vdW-DF2 force constants of an adsorbate by finite differences in our DFT code, 2 runs (65 atoms): 325 to 389 s each on 16 vCPUs (AMD EPYC, Intel Xeon)."]}